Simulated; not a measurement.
{"formula": "PdGe", "space_group": "Pnma", "property": "relaxed structure and ground state", "method": {"name": "optB88-vdW", "program": "VASP 6.6.1", "in_general": "The crystal is relaxed with density functional theory in VASP, a plane-wave PAW code, using optB88-vdW, a nonlocal van der Waals functional, with spin. DFT starts from a learned potential's guess (PET-MAD or PET-OMat) where that lies near the starting structure, and from the starting structure too where the guess goes far. A few collinear magnetic orders are tried wherever a moment survives, and the relaxation keeps the starting symmetry unless such an order lowers it. All this is at 0 K, for perfectly ordered crystals, without zero-point energy, spin–orbit coupling or a Hubbard U. VASP gives the energies, forces and stresses, and our own optimiser moves the atoms and the cell, with the stress corrected for the finite cutoff."}, "structure": {"cell": {"a": 5.874, "b": 3.579, "c": 6.336}, "sites": [["Pd", "4c", 0.0031, 0.25, 0.1915], ["Ge", "4c", 0.1884, 0.25, 0.5788]], "relaxed_in": "optB88-vdW", "starting_structure": "a measured one from the Crystallography Open Database", "before_relaxation": {"space_group": "Pnma", "cell": {"a": 5.782, "b": 3.481, "c": 6.259}, "sites": [["Pd", "4c", 0.005, 0.25, 0.188], ["Ge", "4c", 0.19, 0.25, 0.575]]}}, "values": {"volume_Å3_per_atom": 16.65, "density_g_per_cm3": 8.93, "formation_energy_eV_per_atom": -0.418, "band_gap_eV": 0.0, "magnetic_order": "none"}, "measured": ["Measured at an unlisted temperature: a = 5.782 Å, b = 3.481 Å and c = 6.259 Å (Zeitschrift für Metallkunde 41, 358, 1950; COD 1541126). The relaxed volume is 5.7% larger. In the measured cell, the relaxed fractional coordinates put every atom within 0.03 Å of its measured place."], "notes_on_the_results": {"notes": ["Relaxed PdGe: space group Pnma, 8 atoms in the primitive cell, 16.65 Å³ per atom, 8.93 g/cm³", "Neighbours: Pd has 6 Ge at 2.52 to 2.68 Å and 4 Pd (2 at 3.02 and 2 at 3.03 Å). Ge has 6 Pd at 2.52 to 2.68 Å and 2 Ge at 3.02 Å.", "Formation energy: −0.418 eV per atom, from fcc Pd (space group Fm-3m, ferromagnetic in optB88-vdW, unlike the real metal) and Ge (space group Fd-3m).", "Magnetism: no moments. No lower state came from starting with parallel spins.", "Band gap (optB88-vdW): none, so it is a metal. Its electrons could fill whole bands, but these overlap the next by at least 1.87 eV. The density of states at the Fermi level, averaged over about 0.1 eV, is 0.28 per eV per atom."]}, "run_times": {"this_calculation": ["VASP, optB88-vdW single point, 4 runs (8 atoms): from 39 s (54 k-points, spin-polarised, light settings) to 93 s (168 k-points, spin-polarised, light settings) on 16 vCPUs, summing to 4.3 min.", "The learned potential PET-OMat, finite-difference Hessian to precondition DFT's relaxation, 2 runs (8 atoms): 9 to 10 s each on 4 vCPUs (Intel Xeon).", "VASP, optB88-vdW relaxation, 2 runs (8 atoms, 4 steps): 3.0 min (144 k-points) and 5.0 min (350 k-points) on 16 vCPUs.", "VASP, optB88-vdW single point with band energies (8 atoms, 320 k-points, bands at 170 k-points): 2.6 min on 16 vCPUs (AMD EPYC).", "Together these used 4.0 vCPU-hours."]}}